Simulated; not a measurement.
{"title": "Next cycle's ligand exchange, on α-cristobalite SiO₂(101) with 4.9 single silanols per nm²: first YCp₃ binds at O–H and loses Cp as CpH; then H₂O replaces the grafted group's Cp with OH, releasing CpH (twice); and in this step SiH(NMe₂)₃ binds at the grafted group's O–H and loses NMe₂ as HNMe₂", "sort": "next cycle's ligand exchange", "process": "Steps of this sort occur in a precursor's half-cycle of atomic layer deposition. These molecules and this surface are one of many combinations that were calculated for comparison, and need not be a working process.", "equation": "Y–O–H* + SiH(NMe₂)₃ → Y–O–SiH(NMe₂)₂* + HNMe₂", "notation": "A star marks what is bound to the surface. The atoms before a grafted atom count the surface's hydrogens that its ligands have taken, and it may be bonded to more. Cp is cyclopentadienyl and NMe₂ is dimethylamido.", "surface": "α-cristobalite SiO₂(101) with 4.9 single silanols per nm², carrying the product of O–H* + YCp₃ → O–Y(C₅H₅)₂* + CpH, and then of O–Y(C₅H₅)₂* + H₂O → O–Y(C₅H₅)(OH)* + CpH, and then of O–Y(C₅H₅)(OH)* + H₂O → O–Y(OH)₂* + CpH. As first prepared, its Y atom was bonded to three O and one OH of the face's own", "molecules": ["YCp₃, tris(cyclopentadienyl)yttrium", "H₂O, water", "SiH(NMe₂)₃, tris(dimethylamino)silane (3DMAS)", "HNMe₂, dimethylamine"], "series": [{"series": "on α-cristobalite SiO₂(101) with 4.9 single silanols per nm²: first YCp₃ binds at O–H and loses Cp as CpH; then H₂O replaces the grafted group's Cp with OH, releasing CpH (twice); and in this step a precursor of Si binds at the grafted group's O–H and loses NMe₂ as HNMe₂", "what_changes": "the rest of the precursor", "here": "SiH(NMe₂)₃"}, {"series": "on α-cristobalite SiO₂(101) with 4.9 single silanols per nm², at a grafted M–OH: SiH(NMe₂)₃ binds at O–H and loses NMe₂ as HNMe₂", "what_changes": "the hydroxide or amide that is grafted beneath", "here": "Y(OH)₂"}], "method": {"slab": "The slab was cut from the bulk crystal, with two sheets of tetrahedra. Its lowest layers are held at the bulk's places, and their cut bonds are capped with H. Its top was annealed with the learned potential PET-MAD-S 1.6, and r²SCAN+rVV10 then chose among several forms. The cell has r²SCAN+rVV10's own lattice constants. For this record DFT relaxed all but the 40 held atoms of the slab's 116 (YSi₃₂H₁₇O₆₆), in a periodic cell of 12.86 by 12.86 Å at 99° (1.63 nm²) that is 27.5 Å high. Any DFT that went into making the slab beforehand, as for its lattice constants, was done in our DFT code, another plane-wave PAW code.", "dft": "Plane-wave PAW DFT in VASP 6.6.1, with a cutoff of 500 eV, the Γ point alone, Gaussian smearing of 0.01 eV and a dipole correction. Each gas is one molecule in a box, at the same cutoff. The PAW datasets are VASP's C_GW_new, H_GW, N_GW_new, O_GW_new, Si and Y_sv, whose projectors are applied in real space on slabs. Structures were converged on r²SCAN+rVV10's own forces, to 0.03 eV/Å unless a doubt says otherwise, by our optimiser, in which a learned potential only chooses the next point. Each energy is then a single point from a fresh start, with its total moment held at a whole number. Where a closed shell on a slab had orbitals that polarise easily, or a narrow gap, a start with opposed moments was tried too, and a triplet if that won, if the gap was narrow or, in r²SCAN+rVV10, if one atom had filled and empty levels close together. A molecule with a small gap was tried at other total moments. Other methods began from r²SCAN+rVV10's moments, and on a slab kept an open shell's total. The lowest state is given, and that search can miss a lower one. The values in HSE06-D3(BJ), rev-vdW-DF2 and RPBE are such single points on r²SCAN+rVV10's structures, and not those methods' own minima or saddles. RPBE has no dispersion term, so can put a state that dispersion binds, as it does a large adsorbed molecule, far too high. The values on a finer k-mesh are single points on the same structures. Short launches in RPBE start each run, seed its spins, and print the charges of r²SCAN+rVV10's orbitals, which they then hold still. Their energies and forces, of which VASP can warn, aren't used.", "search": "Paths were searched with the potential PET-MAD (PET-MAD-S 1.6, learned from r²SCAN without spin), with D3(BJ) added. From 4 choices of reacting atoms it relaxed 268 poses with the bonds half made, tried to climb from 36 of them to saddles, and drove the bonds from 20 other starts, and found 23 paths, repeats included. The choices were of these sorts: at an OH bonded to one Y, with that group's own hydrogen; at an OH bonded to one Y, whose proton is passed on by an OH bonded to one Si and one Y. A second learned potential made 173 further searches for saddles and relaxed 200 poses of the adsorbed gas. 5 of the lowest paths were then tried in DFT. The record gives one that runs downhill from the gas if there is one, and otherwise the lowest, preferring those without side reactions. Each saddle has a negative curvature in DFT, and was followed down on both sides. A lower path, or another reaction altogether, may exist. Any barrier between the gas and the path's start wasn't searched for in DFT.", "clusters": "A value “on a cluster” is the slab's in HSE06-D3(BJ), plus the named method's less HSE06-D3(BJ)'s on C6H30N3O6Si3Y, which is cut from each structure around the reacting atoms, with H on its 7 cut bonds. A gas is its own cluster. Those runs are PySCF's, all-electron and scalar-relativistic (X2C), with density fitting and no counterpoise correction. The functionals are in x2c-TZVPPall with added diffuse functions, and the VV10 and rVV10 terms are evaluated on densities that were converged without them. Whatever the cluster leaves out, such as most of a molecule's binding by dispersion, stays the hybrid's. As a test of the cut, the change from r²SCAN+rVV10 to HSE06-D3(BJ) in the barrier differs by 0.03 eV between cluster and slab, or 2% of that value. In six other cases, ωB97M-V's values on a cluster lay a mean 0.07 eV (6%) from its values on the whole slab in our DFT code, mostly binding more, and 0.19 eV (25%) for one adsorption.", "zero_point_terms": "They are harmonic, from the vibrations of 16 atoms at and around the reacting bonds, with all the others held. Each is for r²SCAN+rVV10's own states, and needn't suit a method whose value is between others. None is given for a value whose free molecule isn't wholly among those atoms. DFT's are from central differences of 0.03 Å, which soften the turning of an X–H, so that a free H₂'s or HF's reads up to about 200i cm⁻¹. "}, "known_errors": ["This sort of step missed our check against measurements. Against 4 measured apparent activation energies, of silanes with silica's OH and of water with Al–CH₃, with zero-point terms added, r²SCAN+rVV10 was off by 0.27 eV on average (31% of their mean size), and too low in 2. On the same structures the error was 0.26 eV (30%) in HSE06-D3(BJ), 0.28 eV (33%) in rev-vdW-DF2, 0.48 eV (56%) in RPBE. Of 5 differences over 0.3 eV between those cases, r²SCAN+rVV10 had the right sign in 3, and was off by 0.45 eV (55%) on average. One reference was measured in supercritical CO₂, and one is our slope through two measured rates. No barrier of a metal precursor, or on a nitride, was checked. As a rough test of energies, one molecule's ligand exchanges in r²SCAN+rVV10 released this share of a whole cycle's measured heat, which includes the film's condensation: 72% for Al₂O₃. These checks, and any counts of repeated searches, are from calculations in our DFT code, another code. On our DFT code's structures for 81 cases, VASP's barriers and energies differed from that code's by a mean 0.016 eV in r²SCAN+rVV10 (1.4% of their mean size), by 0.009 eV or less in HSE06-D3(BJ) and RPBE (under 1%), and by 0.031 eV in rev-vdW-DF2 (3%). In the 38 quickest of 64 cases that were repeated whole, r²SCAN+rVV10's values differed by a median 0.013 eV (1%). But three of those searches ended with another path or site, and had values up to fourfold, or 1.5 eV, apart.", "In 97 random steps of this kind, searched with one potential, a second search with twice the tries found a path more than 0.1 eV lower, or one with no barrier, in 16, where barriers averaged 0.9 eV. Three slower ones hadn't ended, and neither search can find a mechanism that wasn't among its routes.", "In our DFT code, a finer k-mesh moved barriers and reaction energies by under 0.01 eV on average (under 1%), and by 0.17 eV at most.", "Energies are electronic ones, extrapolated to no smearing, with no zero-point, thermal or entropy terms and no spin–orbit coupling. They hold for this slab and coverage, and the slab's size wasn't varied for this case."], "doubts": ["Some of these results are doubtful; see the notes after them."], "reacting_bonds": {"site_and_mechanism": "at an OH bonded to one Y, with that group's own hydrogen", "bonds_to_form": ["H116–N120", "Si117–O114"], "bonds_to_break": ["O114–H116"], "bonds_free_to_break_or_stay": ["Si117–N120"]}, "outcome": "One saddle was found on the path.", "values": [{"quantity": "barrier", "definition": "The energy of the saddle less that of the adsorbed complex. The path itself starts 0.58 eV above the latter, and no barrier between those two was calculated.", "eV": {"r²SCAN+rVV10": 1.13, "HSE06-D3(BJ)": 1.19, "rev-vdW-DF2": 1.15, "RPBE": 0.87, "ωB97M-V on a cluster": 1.22, "r²SCAN+rVV10 on a finer k-mesh": 1.13}, "agreement": "The slab's 3 methods with dispersion span 0.06 eV, or 5% of r²SCAN+rVV10's value.", "zero_point_term_to_add_eV": {"r²SCAN+rVV10": -0.05}}, {"quantity": "saddle's energy from the gas", "definition": "The energy of the saddle less that of the reactants apart. It's negative where the saddle lies below the gas's level.", "eV": {"r²SCAN+rVV10": -0.08, "HSE06-D3(BJ)": -0.02, "rev-vdW-DF2": 0.02, "RPBE": 1.19, "ωB97M-V on a cluster": 0.04, "r²SCAN+rVV10 on a finer k-mesh": -0.08}, "agreement": "The slab's 3 methods with dispersion lie on both sides of zero, and span 0.10 eV. RPBE, without dispersion, has the opposite sign to r²SCAN+rVV10. ωB97M-V on a cluster has the opposite sign to r²SCAN+rVV10."}, {"quantity": "reverse barrier", "definition": "The energy of the saddle less that of the path's end.", "eV": {"r²SCAN+rVV10": 1.12, "HSE06-D3(BJ)": 1.18, "rev-vdW-DF2": 1.08, "RPBE": 1.32, "ωB97M-V on a cluster": 1.24, "r²SCAN+rVV10 on a finer k-mesh": 1.12}, "agreement": "The slab's 3 methods with dispersion span 0.10 eV, or 9% of r²SCAN+rVV10's value.", "zero_point_term_to_add_eV": {"r²SCAN+rVV10": -0.1}}, {"quantity": "largest rise", "definition": "Each method's own largest rise from one state to a later one, between the reactants and the products, among the states that it calculated. In r²SCAN+rVV10 it's from the adsorbed complex to the saddle.", "eV": {"r²SCAN+rVV10": 1.13, "HSE06-D3(BJ)": 1.19, "rev-vdW-DF2": 1.15, "RPBE": 1.19, "ωB97M-V on a cluster": 1.22, "r²SCAN+rVV10 on a finer k-mesh": 1.13}, "agreement": "The slab's 3 methods with dispersion span 0.06 eV, or 5% of r²SCAN+rVV10's value.", "zero_point_term_to_add_eV": {"r²SCAN+rVV10": -0.05}}, {"quantity": "adsorption energy", "definition": "The energy of the adsorbed complex less that of the reactants apart. It's negative where the gas binds, before it reacts. Only places near the reacting sites were searched.", "eV": {"r²SCAN+rVV10": -1.2, "HSE06-D3(BJ)": -1.21, "rev-vdW-DF2": -1.13, "RPBE": 0.31, "ωB97M-V on a cluster": -1.18, "r²SCAN+rVV10 on a finer k-mesh": -1.2}, "agreement": "The slab's 3 methods with dispersion agree on the sign, and span 0.08 eV, or 7% of r²SCAN+rVV10's value. RPBE, without dispersion, has the opposite sign to r²SCAN+rVV10."}, {"quantity": "reaction energy", "definition": "The energy of the products apart less that of the reactants apart. It's negative where the step releases energy. The surface after was relaxed from this path's end, and may not be in its lowest form.", "eV": {"r²SCAN+rVV10": -0.89, "HSE06-D3(BJ)": -0.91, "rev-vdW-DF2": -0.78, "RPBE": -0.21, "ωB97M-V on a cluster": -0.9, "r²SCAN+rVV10 on a finer k-mesh": -0.89}, "agreement": "The slab's 3 methods with dispersion agree on the sign, and span 0.13 eV, or 15% of r²SCAN+rVV10's value. RPBE, without dispersion, has the same sign as r²SCAN+rVV10."}, {"quantity": "reaction energy to the lowest product found", "definition": "The same equation's energy, to the lowest product of a separate search over sites and conformers, which a learned potential proposed and DFT relaxed. No path to that product was calculated. This case's series take this value. Its route or site, before it relaxed: at an OH bonded to one Y, whose proton is passed on by an OH bonded to one Si and one Y. In it O104 is bonded to H116, Si81 and Y110; O114 is bonded to Si117 and Y110; H116 is bonded to O104; Si117 is bonded to H118, O114, N120 and N138.", "eV": {"r²SCAN+rVV10": -1.65, "HSE06-D3(BJ)": -1.57, "rev-vdW-DF2": -1.53, "RPBE": -0.75, "r²SCAN+rVV10 on a finer k-mesh": -1.65}, "agreement": "The slab's 3 methods with dispersion agree on the sign, and span 0.12 eV, or 7% of r²SCAN+rVV10's value. RPBE, without dispersion, has the same sign as r²SCAN+rVV10."}, {"quantity": "reaction energy before anything leaves", "definition": "The energy of the path's end less that of the reactants apart.", "eV": {"r²SCAN+rVV10": -1.2, "HSE06-D3(BJ)": -1.2, "rev-vdW-DF2": -1.06, "RPBE": -0.13, "ωB97M-V on a cluster": -1.2, "r²SCAN+rVV10 on a finer k-mesh": -1.2}, "agreement": "The slab's 3 methods with dispersion agree on the sign, and span 0.14 eV, or 12% of r²SCAN+rVV10's value. RPBE, without dispersion, has the same sign as r²SCAN+rVV10."}, {"quantity": "desorption energy of what leaves", "definition": "The energy of the products apart less that of the path's end. It includes the surface's relaxation afterwards, and no barrier to it was searched for.", "eV": {"r²SCAN+rVV10": 0.31, "HSE06-D3(BJ)": 0.28, "rev-vdW-DF2": 0.28, "RPBE": -0.08, "ωB97M-V on a cluster": 0.3, "r²SCAN+rVV10 on a finer k-mesh": 0.31}, "agreement": "The slab's 3 methods with dispersion agree on the sign, and span 0.03 eV, or 10% of r²SCAN+rVV10's value. RPBE, without dispersion, has the opposite sign to r²SCAN+rVV10.", "zero_point_term_to_add_eV": {"r²SCAN+rVV10": -0.03}}], "rate_constants": {"about": "log₁₀ of rates in s⁻¹ over one saddle at one site, by harmonic transition-state theory. Each takes its method's energies, and r²SCAN+rVV10's quantum vibrations of the atoms that the zero-point terms cover, with those under 50 cm⁻¹ raised to that. The spread is that of the methods with dispersion. It isn't the whole error, since tunnelling, other paths, anharmonic motion and the other atoms' entropy are left out. None is given where a barrier is too low for the theory, or from a molecule that the method binds by under 3kT. They haven't been checked against measurements, and aren't rates of growth or etching.", "tables": [{"of": "From the adsorbed complex over the saddle. The molecule can desorb instead, so this doesn't rank gases by how readily they react.", "rates": [{"celsius": 100, "log10_per_second": {"r²SCAN+rVV10": -2.7, "HSE06-D3(BJ)": -3.6, "rev-vdW-DF2": -3.0, "RPBE": null, "ωB97M-V on a cluster": -3.9}, "spread_in_decades": 1.2}, {"celsius": 200, "log10_per_second": {"r²SCAN+rVV10": 0.3, "HSE06-D3(BJ)": -0.4, "rev-vdW-DF2": 0.0, "RPBE": null, "ωB97M-V on a cluster": -0.7}, "spread_in_decades": 1.0}, {"celsius": 300, "log10_per_second": {"r²SCAN+rVV10": 2.2, "HSE06-D3(BJ)": 1.6, "rev-vdW-DF2": 2.0, "RPBE": null, "ωB97M-V on a cluster": 1.4}, "spread_in_decades": 0.8}, {"celsius": 400, "log10_per_second": {"r²SCAN+rVV10": 3.5, "HSE06-D3(BJ)": 3.1, "rev-vdW-DF2": 3.3, "RPBE": null, "ωB97M-V on a cluster": 2.8}, "spread_in_decades": 0.7}]}, {"of": "Backwards from the path's end over the saddle. The molecule can desorb instead, so this doesn't rank gases by how readily they react.", "rates": [{"celsius": 100, "log10_per_second": {"r²SCAN+rVV10": -2.6, "HSE06-D3(BJ)": -3.4, "rev-vdW-DF2": -2.1, "RPBE": null, "ωB97M-V on a cluster": -4.2}, "spread_in_decades": 2.1}, {"celsius": 200, "log10_per_second": {"r²SCAN+rVV10": 0.2, "HSE06-D3(BJ)": -0.3, "rev-vdW-DF2": 0.7, "RPBE": null, "ωB97M-V on a cluster": -1.0}, "spread_in_decades": 1.7}, {"celsius": 300, "log10_per_second": {"r²SCAN+rVV10": 2.1, "HSE06-D3(BJ)": 1.6, "rev-vdW-DF2": 2.5, "RPBE": null, "ωB97M-V on a cluster": 1.1}, "spread_in_decades": 1.4}, {"celsius": 400, "log10_per_second": {"r²SCAN+rVV10": 3.4, "HSE06-D3(BJ)": 3.0, "rev-vdW-DF2": 3.8, "RPBE": null, "ωB97M-V on a cluster": 2.6}, "spread_in_decades": 1.2}]}]}, "notes": ["The search met a form of the surface 0.06 eV below the one that it began from, and energies count from the lower. A state that doesn't share that form may be too high by about as much.", "HSE06-D3(BJ)'s exact exchange is on VASP's coarser grid (PRECFOCK = Fast). "], "states": {"about": "All of these are r²SCAN+rVV10's, unless a key names another method. An atom's number is its place in the cell, and a bonded neighbour is any atom within about 1.3 times the sum of the covalent radii, which at a saddle can be a mere contact. Energies count from the surface before the step, with any arriving gas far away. An imaginary wavenumber is from DFT's curvature along a direction that the optimiser's model gave, so its size is roughly a lower limit. Stiff vibrations are the harmonic ones above 1300 cm⁻¹, of the atoms around the reacting bonds alone. A slab's gap and edges are those of the whole thin slab at its k-points, surface states and underside included, so they aren't the material's own. Where a molecule has no bound empty level, its LUMO is a state of its box. The dipole is the whole cell's, and is positive where its positive end is on top. Bader's charges are from VASP's smooth valence density, in basins that critic2 found, and in tests lay up to 0.23 e from those of our DFT code (about 6% of Si's, and 10% of H's). ", "in_order": [{"state": "the surface before the step", "is": "a minimum", "lengths_Å": {"O114–H116": 0.95}, "stiff_vibrations_per_cm": [3932], "bonded_neighbours_Å": {"O114": "H116 0.95, Y110 2.03", "H116": "O114 0.95"}, "bader_charges_e": {"O114": -1.4, "H116": 0.65}, "gap_eV": {"r²SCAN+rVV10": 5.22, "HSE06-D3(BJ)": 6.22}, "band_edges_from_the_vacuum_eV": {"r²SCAN+rVV10": {"highest_filled": -6.71, "lowest_empty": -1.49}, "HSE06-D3(BJ)": {"highest_filled": -7.6, "lowest_empty": -1.38}}, "dipole_e_Å": 0.12}, {"state": "the arriving gas", "is": "a molecule of SiC₆H₁₉N₃", "lengths_Å": {"Si117–N120": 1.71}, "bonded_neighbours_Å": {"Si117": "H118 1.49, N120 1.71, N138 1.72, N129 1.72", "N120": "C121 1.45, C119 1.45, Si117 1.71"}, "bader_charges_e": {"Si117": 2.98, "N120": -1.55}, "homo_lumo_gap_eV": {"r²SCAN+rVV10": 4.68, "HSE06-D3(BJ)": 5.06}}, {"state": "the adsorbed complex", "is": "a minimum off the path, the lowest that was found with the gas whole, which may lie at another site", "energy_eV": -1.2, "lengths_Å": {"Si117–N120": 1.7, "N129–H115": 1.69, "N138–H103": 1.83}, "bonded_neighbours_Å": {"H103": "O100 1.00", "H115": "O104 1.02", "Si117": "H118 1.48, N120 1.70, N138 1.75, N129 1.76", "N120": "C121 1.45, C119 1.45, Si117 1.70", "N129": "C130 1.47, C128 1.47, Si117 1.76", "N138": "C139 1.46, C137 1.46, Si117 1.75"}, "bader_charges_e": {"H103": 0.66, "H115": 0.65, "Si117": 2.97, "N120": -1.59, "N129": -1.51, "N138": -1.54, "sum over the atoms from the gas": 0.13}, "gap_eV": {"r²SCAN+rVV10": 4.4, "HSE06-D3(BJ)": 5.06}, "dipole_e_Å": 0.77}, {"state": "the path's start", "is": "a minimum", "energy_eV": -0.62, "lengths_Å": {"H116–N120": 2.4, "Si117–O114": 1.76, "O114–H116": 0.96, "Si117–N120": 1.78}, "other_bonds_since_the_reactants": "Y110–H118 and Y110–N129 formed"}, {"state": "the saddle", "is": "a saddle", "energy_eV": -0.08, "lengths_Å": {"H116–N120": 1.44, "Si117–O114": 1.76, "O114–H116": 1.11, "Si117–N120": 1.93}, "angles_deg": {"O114–H116–N120": 128, "Si117–N120–H116": 69, "H116–O114–Si117": 83, "N120–Si117–O114": 77}, "imaginary_wavenumber_per_cm": 820, "bonded_neighbours_Å": {"O114": "H116 1.11, Si117 1.76, Y110 2.17", "H116": "O114 1.11", "Si117": "H118 1.65, N138 1.73, N129 1.74, N120 1.93, O114 1.76", "N120": "C121 1.45, C119 1.46, Si117 1.93"}, "bader_charges_e": {"O114": -1.48, "H116": 0.6, "Si117": 3.04, "N120": -1.42}, "gap_eV": {"r²SCAN+rVV10": 3.1, "HSE06-D3(BJ)": 3.87}, "dipole_e_Å": 0.04, "other_bonds_since_the_reactants": "Y110–H118 formed"}, {"state": "the path's end", "is": "a minimum", "energy_eV": -1.2, "lengths_Å": {"H116–N120": 1.02, "Si117–O114": 1.62, "O114–H116": 2.1, "Si117–N120": 3.39}, "bonded_neighbours_Å": {"O114": "Si117 1.62, Y110 2.14", "H116": "N120 1.02", "Si117": "H118 1.54, O114 1.62, N129 1.70, N138 1.70, Y110 2.96", "N120": "H116 1.02, C121 1.45, C119 1.45"}, "bader_charges_e": {"O114": -1.53, "H116": 0.47, "Si117": 3.03, "N120": -1.21}, "gap_eV": {"r²SCAN+rVV10": 3.14, "HSE06-D3(BJ)": 3.99}, "dipole_e_Å": -0.18}, {"state": "the surface after the step", "is": "a minimum", "lengths_Å": {"Si117–O114": 1.61}, "stiff_vibrations_per_cm": [1943], "bonded_neighbours_Å": {"O114": "Si117 1.61, Y110 2.12", "Si117": "H118 1.54, O114 1.61, N138 1.71, N129 1.71, Y110 2.98"}, "bader_charges_e": {"O114": -1.53, "Si117": 3.02}, "gap_eV": {"r²SCAN+rVV10": 3.49, "HSE06-D3(BJ)": 4.29}, "band_edges_from_the_vacuum_eV": {"r²SCAN+rVV10": {"highest_filled": -5.2, "lowest_empty": -1.71}, "HSE06-D3(BJ)": {"highest_filled": -5.86, "lowest_empty": -1.58}}, "dipole_e_Å": -0.11}, {"state": "the leaving gas", "is": "a molecule of C₂H₇N", "lengths_Å": {"H116–N120": 1.01}, "bonded_neighbours_Å": {"H116": "N120 1.01", "N120": "H116 1.01, C119 1.45, C121 1.45"}, "bader_charges_e": {"H116": 0.4, "N120": -1.13}, "homo_lumo_gap_eV": {"r²SCAN+rVV10": 5.1, "HSE06-D3(BJ)": 5.57}}]}, "structures": {"about": "Positions in Å of the reacting groups and the atoms that hold them, with the vacuum along +z. The slab is periodic in its plane, so two bonded atoms may be printed a cell apart. The minima and saddles are r²SCAN+rVV10's.", "the path's start": "Y110 2.44 12.93 14.90; O114 3.33 12.00 16.85; H116 2.78 11.66 17.57; Si117 4.07 13.55 17.27; H118 4.31 13.60 15.66; C119 3.89 12.12 19.76; N120 3.73 13.34 19.00; C121 3.70 14.50 19.86; H122 4.07 11.26 19.11; H123 3.00 11.91 20.38; H124 4.74 12.17 20.46; H125 3.72 15.42 19.28; H126 4.57 14.53 20.55; H127 2.80 14.52 20.49; C128 1.51 14.83 17.65; N129 2.71 14.67 16.84; C130 3.10 15.95 16.25; H131 0.68 15.14 17.01; H132 1.63 15.59 18.43; H133 1.26 13.88 18.14; H134 2.26 16.38 15.68; H135 3.94 15.82 15.56; H136 3.40 16.68 17.02; C137 6.58 13.93 18.53; N138 5.75 13.97 17.34; C139 6.56 14.42 16.21; H140 6.04 13.49 19.37; H141 6.92 14.93 18.83; H142 7.48 13.32 18.35; H143 7.40 13.73 16.03; H144 5.97 14.47 15.30; H145 6.98 15.41 16.41", "the saddle": "Y110 2.36 12.90 14.87; O114 2.94 12.88 16.96; H116 2.90 12.98 18.07; Si117 4.03 14.25 17.10; H118 4.10 14.17 15.45; C119 4.67 12.66 19.42; N120 3.78 13.72 18.94; C121 3.42 14.61 20.03; H122 4.90 11.96 18.61; H123 4.19 12.10 20.24; H124 5.62 13.06 19.81; H125 2.89 15.48 19.65; H126 4.30 14.96 20.58; H127 2.77 14.09 20.76; C128 1.75 15.86 17.39; N129 3.18 15.77 17.16; C130 3.67 16.84 16.32; H131 1.19 15.92 16.44; H132 1.51 16.76 17.98; H133 1.39 14.99 17.94; H134 3.18 16.87 15.34; H135 4.75 16.73 16.15; H136 3.51 17.82 16.81; C137 6.41 15.10 18.22; N138 5.75 14.41 17.13; C139 6.64 14.25 16.00; H140 5.71 15.30 19.03; H141 6.80 16.07 17.88; H142 7.25 14.52 18.62; H143 7.55 13.71 16.30; H144 6.15 13.68 15.21; H145 6.95 15.22 15.58", "the path's end": "Y110 2.42 12.95 14.83; O114 3.22 13.71 16.66; H116 3.16 14.12 18.72; Si117 4.10 14.98 16.19; H118 4.23 14.64 14.69; C119 4.71 13.78 19.97; N120 3.60 14.58 19.51; C121 2.62 14.82 20.56; H122 5.35 13.53 19.12; H123 4.41 12.83 20.46; H124 5.31 14.34 20.69; H125 1.76 15.35 20.16; H126 3.07 15.44 21.35; H127 2.26 13.89 21.05; C128 1.89 16.52 16.89; N129 3.26 16.44 16.42; C130 3.78 17.71 15.96; H131 1.22 16.87 16.10; H132 1.81 17.21 17.74; H133 1.55 15.54 17.22; H134 3.14 18.14 15.16; H135 4.79 17.58 15.55; H136 3.83 18.45 16.77; C137 6.13 16.10 17.72; N138 5.72 15.20 16.66; C139 6.81 14.46 16.08; H140 5.25 16.54 18.19; H141 6.77 16.90 17.33; H142 6.70 15.57 18.50; H143 7.34 13.84 16.82; H144 6.46 13.80 15.28; H145 7.56 15.14 15.63"}, "notes_on_the_results": {"doubts": ["On the prepared surface one OH had gained or lost an atom, which the equations don't show.", "The path's start lies 0.58 eV above the adsorbed complex. No path up to it was converged, so a higher saddle may lie there. Or a much easier way may start from that complex.", "One of the potential's lowest adsorbed complexes reacted as DFT relaxed it, by this step or another, so there may be a way with no barrier, or a deeper well before the saddle."]}, "run_times": ["search for the lowest product with the learned potential PET-MAD and D3(BJ), 4 runs (127 to 145 atoms): 456 to 1,196 s each on 16 vCPUs (AMD EPYC).", "first guesses at the step's saddles with the learned potential PET-MAD and D3(BJ), 4 runs (127 to 145 atoms): 355 to 821 s each on 16 vCPUs (AMD EPYC, Intel Xeon).", "relaxations with a learned potential, and not DFT, 5 runs (116 to 145 atoms): 39 to 94 s each on one shared H100.", "checks of the proposed structures with the learned potential PET-MAD and D3(BJ), 5 runs (127 to 145 atoms): 74 to 2,863 s each on 8 vCPUs (AMD EPYC, Intel Xeon).", "search for the step's paths with the learned potential PET-MAD and D3(BJ) (145 atoms): 10,158 s on 16 vCPUs (AMD EPYC).", "searches for saddles and their ends with a learned potential, and not DFT, 3 runs (145 atoms): 58 to 1,137 s each on one shared H100.", "single points of a molecule or a capped cluster in HSE06-D3(BJ), ωB97M-V, r²SCAN+rVV10, in a triple-zeta basis, in PySCF, 3 runs (10 to 29 atoms): 31 to 279 s each on 8 vCPUs (AMD EPYC).", "single points of a molecule or a capped cluster in HSE06-D3(BJ), ωB97M-V, r²SCAN+rVV10, in a triple-zeta basis, in PySCF, 3 runs (49 atoms): 535 to 623 s each on 32 vCPUs (AMD EPYC).", "single points of a molecule or a capped cluster in HSE06-D3(BJ), ωB97M-V, r²SCAN+rVV10, in a triple-zeta basis, in PySCF (39 atoms): 1,052 s on 16 vCPUs (AMD EPYC)."]}